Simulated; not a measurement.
{"formula": "Sr2Ni2Rh", "space_group": "Immm", "property": "plasma frequency and Fermi velocity", "method": {"name": "r²SCAN", "program": "The DFT code and BoltzTraP2 26.3.1", "known_error": "In our tests on 28 metals, its plasma frequencies missed the measured ones by 13% in the median and were mostly too high, most of all in the magnets Fe and FeSn, at 1.7 and 2.6 times the measured."}, "notes": ["BoltzTraP2 interpolated the bands from 903 irreducible k-points. The sums over the Fermi surface are at 300 K, without spin–orbit coupling. The plasma frequency is Drude's, unscreened. All electrons are taken to have one mean free path λ, which isn't calculated. Correlations that make electrons heavier are left out."], "values": {"plasma_frequency_eV": 3.27, "rms_fermi_velocity_1e5_m_per_s": 4.24, "resistivity_times_mean_free_path_1e-16_ohm_m2": 21.5, "lowest_plasma_frequency_eV": 1.39, "highest_plasma_frequency_eV": 4.47, "resistivity_times_mean_free_path_along_best_axis_1e-16_ohm_m2": 12.4, "resistivity_times_mean_free_path_along_worst_axis_1e-16_ohm_m2": 104}, "structure": {"cell": {"a": 4.377, "b": 5.033, "c": 9.387}, "sites": [["Sr", "4i", 0, 0, 0.3073], ["Ni", "4g", 0, 0.2412, 0], ["Rh", "2b", 0, 0.5, 0.5]], "relaxed_in": "r²SCAN", "starting_structure": "a calculated one from the Alexandria database"}, "ground_state": {"method": "r²SCAN", "program": "dft", "energy_above_hull_meV_per_atom": 61, "magnetic_order": "none"}, "notes_on_the_results": {"notes": ["The plasma frequency is 4.47 eV along a, 3.20 along b and 1.39 along c, with a root mean square of 3.27. On their own k-mesh, these sums have 0.47 states per eV and atom at the Fermi level.", "The resistivity times λ is 12.4 × 10⁻¹⁶ Ω m² along a, 20.1 along b and 104 along c, with a harmonic mean of 21.5."]}, "run_times": {"this_property": ["r²SCAN single point with band energies, 4 runs (5 atoms, 432 k-points): from 17 s (bands at 132 k-points) to 27 s (bands at 320 k-points) on 4 vCPUs (AMD EPYC), summing to 90 s.", "r²SCAN single point with band energies (5 atoms, 432 k-points, bands at 903 k-points): 9 s on 16 vCPUs (AMD EPYC).", "BoltzTraP2, band interpolation and Boltzmann transport, 3 runs (5 atoms, 5 bands): from 5 s (132 irreducible k-points) to 11 s (903 irreducible k-points) on 4 vCPUs (AMD EPYC), summing to 22 s.", "Together these used 9.9 vCPU-minutes."]}}